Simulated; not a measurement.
{"formula": "Sr2Pd4Ge3Sb", "space_group": "P-4m2", "property": "optical response and colour of a metal", "method": {"name": "r²SCAN", "program": "dft", "known_error": "In our tests on 21 metals, its reflectance near 633 nm missed the measured one by 4 percentage points in the median, but by 19 to 28 in copper, TiN and AuAl₂, and in an earlier test by 38 in VN."}, "notes": ["The spectrum is that of independent particles, without local fields or spin–orbit coupling. The free electrons' damping isn't calculated, but taken as 0.1 eV. The transitions between bands are smeared by 0.1 eV, and their lifetimes, which would smooth peaks and dips, are left out.", "A reflectance is a flat surface's at normal incidence, and the colour is that of its mirror reflection in daylight. They and ε are means over polarisations. The film is free-standing and has that mean ε, and the sunlight is AM1.5G. The sphere is far smaller than the wavelength, and a value for a range is a mean over photon energy.", "The lowest plasmon is taken as the first energy at which ε₁ rises through zero with an ε₂ under 2, or under 5 if that zero is sharp. The strongest peak of energy loss can lie far higher. Over 8 eV ε₁ often grazes zero, so the plasmon can be many eV wide, and another zero could have counted. Its energy hasn't been tested against measurement."], "structure": {"cell": {"a": 4.484, "c": 10.304}, "sites": [["Sr", "2g", 0, 0.5, 0.2448], ["Pd", "1a", 0, 0, 0], ["Pd", "1b", 0.5, 0.5, 0], ["Pd", "2g", 0, 0.5, 0.6399], ["Ge", "1c", 0.5, 0.5, 0.5], ["Ge", "2g", 0, 0.5, 0.8842], ["Sb", "1d", 0, 0, 0.5]], "relaxed_in": "r²SCAN", "starting_structure": "a calculated one from the Alexandria database"}, "values": {"unscreened_plasma_energy_of_free_electrons_eV": 4.57, "least_unscreened_plasma_energy_over_polarisations_eV": 2.59, "polarisation_of_plasmon_and_onset": "across c", "lowest_plasmon_eV": 12.46, "interband_onset_eV": null, "reflectance_percent": {"450 nm": 40, "550 nm": 63, "633 nm": 66, "650 nm": 68}, "permittivity_at_633_nm": {"ε1": -9.1, "ε2": 11}, "interband_ε2": {"0.5 eV": 48, "0.75 eV": 38, "1 eV": 40, "1.25 eV": 31, "1.5 eV": 18, "2 eV": 11, "3 eV": 4.8, "5 eV": 7.2}, "plasmonic_quality_−ε1/ε2_at_633_nm": 0.79, "colour_CIELAB": {"L*": 83, "a*": -5, "b*": 20, "C*": 20}, "sunlight_absorbed_by_an_opaque_piece_percent": 35, "daylight_through_a_10_nm_film_percent": 41, "width_of_hyperbolic_range_eV": 0.0, "absorption_of_a_small_sphere_in_water_um2_per_um3": {"400 to 700 nm": 34, "700 to 1350 nm": 4.4}, "mean_interband_ε2_from_800_to_2500_nm": 34}, "ground_state": {"method": "r²SCAN", "program": "dft", "energy_above_hull_meV_per_atom": 32, "magnetic_order": "none"}, "notes_on_the_results": {"notes": ["The free electrons' plasma energy is 4.57 eV (5.3 across c and 2.6 along c). The plasmon is given for light polarised across c, where the crystal conducts best. That polarisation's ε₁ first rises through zero at 2.80 eV, but with an ε₂ of 5.1 that is too damped to count as a plasmon. The lowest zero that is sharp, or has little loss, is the plasmon at 12.46 eV.", "Up to 8 eV, the mean ε₂ of the transitions between bands has a local peak of 7.5 at 4.7 eV. For light polarised across c, the ε₂ of the transitions between bands is already over 1 at 0.3 eV, the lowest energy that is looked at, so no onset is given. A clear window, in which it stays under 1 just above the plasmon, is looked for only where the plasmon lies under 5 eV.", "Between 0.5 and 5 eV, a small sphere of it in water absorbs with its most prominent peak at 2.68 eV, where its cross-section for each volume is 52 μm² per μm³ and ε is −4.9 + 5.0i for the polarisation that absorbs most. The sphere's plasmon needs ε₁ near −3.5 and a small ε₂.", "From 0.48 eV to 1.16 eV, ε₁ is negative for one polarisation and positive for another, and that is the widest of several such stretches. But to count as hyperbolic it has to be larger in size than ε₂ in both, and no such range is 0.05 eV wide. Within that stretch it comes nearest at 0.72 eV, where ε is −45 + 46i across c and 26 + 34i along c."]}, "run_times": {"this_property": ["r²SCAN single point with independent-particle optics (10 atoms, 294 k-points, 147-point k-mesh for the optics, 168 bands, k·p interpolation between the k-points): 2.1 min on 4 vCPUs (AMD EPYC)."]}}